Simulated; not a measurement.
{"material": "amorphous SiO₂/largely crystalline HfO₂ with an oxide layer of 75% Ti and 25% Tc", "family": "dipole layers between amorphous silica and largely crystalline hafnia", "design": {"dopant": "Tc", "codopant": "Ti", "share": 75}, "added_cations_1e14_per_cm2": {"Tc": 1.81, "Ti": 5.44}, "method": "Learned potentials made this structure. NEP89 quenched the two films, and PET-MAD relaxed them, and then, with every mass set to 25 u, melted the middle of the stack at 5000 K, held it at 3200 K for 4.5 ps, cooled it to 1400 K in 9 ps and then to 100 K, and relaxed it. r²SCAN at 500 eV (PAW, Γ point, dipole correction) then relaxed it for up to 12 steps, towards 0.12 eV/Å. Atoms tagged 0 stayed where the potentials put them, and those tagged 2 moved as one body. The undoped stacks' and crystalline oxides' values were calculated beforehand in the DFT code, with the same PAW files. A threshold shift is the vacuum step of a blank, which is the same stack with a layer of HfO₂, less this stack's. In trials with Tc alone, no chain of bonds joined the silica to the hafnia in 8 of 11 cells. The shift of such a cell is that of two separate faces with the oxide between them, and not of a bonded gate stack.", "check_against_measurements": "This method missed its check: for six elements, differences between mean shifts were 0.32 V off, where 0.25 was allowed and predicting no change gives 0.44. That supports a large change's direction, and not its size. The other quantities are unchecked. No measured shift was compared for Tc. Measured with Ti alone, in other stacks: about +0.25 V for 1 nm of its oxide (Maeng et al., Applied Physics Letters 96, 082905, 2010).", "limits": "There is no silicon channel, gate metal or fixed charge, and the layer was put at the interface by hand. The potentials have no explicit long-range electrostatics. PET-MAD's energies favour large dipoles more than r²SCAN's do, so it probably exaggerates differences between layers. The slab's free faces can set its gap. The melt's height is fixed by an assumed volume for each oxide, which the added thickness mostly repeats.", "note": "This is one small glass. Its step scatters from glass to glass by 0.6 to 1.2 V, depending on the layer, so only the mean of many is a prediction. A state's shares are as the DFT code divides it among the atoms, and another division would give other shares.", "zero_of_the_shifts": "The blank only adds HfO₂ to HfO₂, which should shift nothing, yet its vacuum step lies 0.26 ± 0.05 V from that of the stack with no layer, for an unknown cause. So the zero of these shifts is unsure by about that much, and those from the blank were mostly more negative than the measured ones.", "threshold_shift_of_all_cells_V": {"mean": -0.349, "standard_error": 0.079, "cells": 114, "mean_from_the_stack_with_no_layer": -0.101}, "r2SCAN": {"vacuum_step_hafnia_less_silica_eV": -1.84, "slab_gap_eV": 0.693, "highest_filled_state_shares": {"O": 0.94, "Si": 0.05, "Hf": 0.0, "Tc": 0.0, "Ti": 0.01}, "lowest_empty_state_shares": {"O": 0.46, "Si": 0.01, "Hf": 0.01, "Tc": 0.48, "Ti": 0.03}, "threshold_shift_V": 1.067, "largest_force_left_eV_per_angstrom": 0.373, "dopants": {"Tc": {"effective_coordination_number": 4.26, "oxygen_bond_angstrom": 1.737, "share_of_its_oxygens_on_Si": 0.22, "share_of_its_oxygens_on_Hf": 0.33}, "Ti": {"effective_coordination_number": 4.02, "oxygen_bond_angstrom": 1.846, "share_of_its_oxygens_on_Si": 0.35, "share_of_its_oxygens_on_Hf": 0.4}}, "Si_O_Si_bridges": 44, "oxygens_on_one_Si": 9, "O_O_bonds": 0}, "structure_from_the_learned_potentials": {"cell_angstrom": [10.5, 10.5, 30.0], "elements": "O O O O O O Si O O O O Si O Si O O O O O O Si Si O O O Si O O Si Si O O Si O O O Si Si O O O Si O Si O Si O O O O O Si Si Si O O Si Si O Si O Si O Si O O O Si O O O Si O O O Hf O O O Hf Hf Hf O O O Hf Hf O O O O O O O O O O O Hf O O Hf O Hf O Hf O O Hf Hf O O Hf O O Hf Hf Hf O O O O O Hf Hf Hf O O O O O O Hf O O O Hf Hf O O Hf Hf O O O Tc O O Ti O O O O Ti Ti O Ti O O O O O O O Tc O O Ti O Ti O", "tags": "100011010110110101000100011010111101001101001011100110001101101100100010121122221211212212122221111112212112212121122112222121111212211211122212111111111111111111111111111", "positions_angstrom": [[0.946, 6.858, 12.219], [0.661, 9.747, 8.267], [6.392, 0.08, 6.002], [7.056, 6.276, 7.892], [9.937, 1.539, 11.959], [6.614, 4.187, 9.682], [3.548, 4.322, 8.514], [0.854, 3.76, 11.886], [1.014, 5.761, 5.644], [1.324, 9.409, 10.886], [0.176, 2.115, 16.717], [2.032, 4.522, 5.943], [3.756, 7.746, 11.068], [6.746, 10.094, 9.884], [0.21, 8.219, 6.149], [8.783, 2.163, 9.577], [8.786, 9.761, 6.992], [3.897, 5.436, 9.661], [6.623, 9.384, 8.417], [3.448, 2.837, 9.161], [7.683, 5.137, 8.823], [4.652, 8.925, 11.779], [4.848, 4.446, 7.545], [6.923, 8.059, 6.067], [3.56, 4.6, 5.291], [10.193, 6.333, 9.589], [5.538, 6.038, 11.888], [0.083, 6.417, 8.056], [1.488, 10.398, 9.571], [8.781, 2.547, 8.017], [8.212, 10.384, 10.577], [2.972, 5.33, 12.021], [3.73, 1.404, 12.516], [3.983, 10.355, 12.047], [0.452, 0.403, 5.889], [0.9, 5.52, 14.568], [10.4, 6.648, 6.446], [6.131, 1.59, 6.57], [0.945, 5.489, 10.157], [9.88, 8.798, 12.731], [1.228, 3.154, 5.494], [1.374, 5.325, 11.726], [7.602, 1.926, 7.129], [0.953, 1.858, 6.455], [10.026, 7.793, 10.241], [5.069, 4.354, 5.938], [8.741, 5.694, 9.897], [5.964, 9.099, 10.865], [7.45, 2.229, 11.788], [2.431, 1.623, 7.065], [10.278, 2.245, 7.509], [0.895, 2.15, 11.558], [8.638, 1.411, 11.012], [3.51, 1.493, 8.257], [5.62, 2.829, 5.618], [5.017, 1.381, 7.723], [8.768, 8.4, 13.851], [6.1, 6.946, 13.14], [8.871, 6.285, 5.959], [4.059, 6.13, 11.125], [1.066, 1.422, 10.064], [7.275, 6.494, 6.301], [7.665, 7.338, 13.19], [0.345, 8.239, 11.557], [2.263, 4.556, 7.555], [8.531, 4.134, 7.885], [6.075, 1.079, 9.881], [10.399, 9.663, 6.822], [6.222, 5.468, 5.546], [3.064, 0.186, 9.066], [4.196, 1.619, 14.045], [7.186, 9.444, 6.881], [7.919, 9.787, 17.118], [4.042, 10.173, 24.696], [7.946, 1.881, 16.103], [9.325, 7.795, 20.609], [9.279, 2.526, 22.695], [7.539, 7.732, 24.651], [7.544, 10.175, 24.699], [5.79, 3.774, 24.279], [5.772, 2.695, 20.532], [7.541, 1.115, 23.174], [5.792, 9.27, 19.001], [7.54, 1.322, 21.009], [4.04, 2.48, 24.646], [0.526, 10.476, 19.236], [4.045, 6.36, 23.173], [9.292, 10.496, 22.885], [2.92, 2.329, 16.118], [4.039, 4.923, 24.704], [7.613, 9.086, 20.762], [2.285, 2.52, 22.694], [0.545, 4.92, 24.709], [9.287, 7.774, 22.693], [5.794, 10.497, 22.882], [7.536, 3.857, 20.838], [9.267, 1.116, 19.108], [2.456, 4.115, 18.792], [2.172, 2.809, 20.522], [4.054, 6.588, 21.064], [2.425, 6.682, 19.093], [5.794, 9.025, 24.271], [5.787, 2.523, 22.691], [4.081, 5.34, 19.423], [7.54, 4.924, 24.708], [9.222, 2.638, 20.471], [2.385, 9.573, 19.187], [0.535, 2.478, 24.649], [9.289, 3.774, 24.283], [5.833, 7.954, 20.598], [5.793, 5.244, 22.889], [3.948, 1.372, 20.896], [7.542, 6.363, 23.179], [3.962, 3.88, 20.837], [5.699, 4.054, 19.0], [2.295, 9.022, 24.271], [0.545, 6.357, 23.176], [7.537, 10.437, 19.27], [0.39, 3.909, 20.279], [2.301, 7.769, 22.687], [7.534, 2.481, 24.651], [4.049, 7.73, 24.644], [9.293, 5.247, 22.896], [2.314, 8.063, 20.607], [4.041, 1.111, 23.171], [0.705, 5.598, 18.963], [0.5, 9.124, 20.781], [7.519, 6.574, 21.059], [0.558, 1.403, 21.007], [0.55, 7.728, 24.643], [5.906, 1.268, 19.091], [2.293, 5.242, 22.886], [9.292, 9.026, 24.276], [8.957, 4.493, 15.645], [0.444, 9.887, 17.196], [0.543, 10.169, 24.702], [7.432, 5.238, 19.373], [4.213, 10.478, 19.397], [1.86, 1.671, 18.803], [2.29, 10.494, 22.882], [0.54, 1.11, 23.176], [2.291, 3.773, 24.279], [4.124, 9.094, 20.914], [5.794, 7.772, 22.687], [9.233, 6.226, 19.248], [3.784, 0.744, 15.676], [9.35, 8.982, 18.924], [0.606, 6.619, 20.983], [6.094, 2.694, 10.689], [7.04, 5.669, 17.083], [9.386, 7.731, 15.224], [4.576, 2.515, 11.684], [5.789, 6.537, 19.174], [9.127, 3.138, 16.797], [1.647, 2.893, 17.339], [0.208, 7.059, 17.341], [9.766, 8.644, 17.072], [4.303, 5.607, 16.983], [5.767, 6.095, 14.523], [2.132, 1.604, 12.434], [0.534, 4.514, 17.218], [8.054, 9.788, 14.294], [5.708, 3.577, 15.832], [8.634, 3.645, 18.547], [5.714, 5.221, 16.102], [2.726, 10.114, 15.094], [3.855, 0.367, 17.393], [7.365, 0.236, 15.704], [5.521, 0.155, 15.561], [10.313, 5.824, 15.753], [5.176, 8.279, 13.19]]}, "structure_after_r2SCAN": {"cell_angstrom": [10.5, 10.5, 30.0], "elements": "O O O O O O Si O O O O Si O Si O O O O O O Si Si O O O Si O O Si Si O O Si O O O Si Si O O O Si O Si O Si O O O O O Si Si Si O O Si Si O Si O Si O Si O O O Si O O O Si O O O Hf O O O Hf Hf Hf O O O Hf Hf O O O O O O O O O O O Hf O O Hf O Hf O Hf O O Hf Hf O O Hf O O Hf Hf Hf O O O O O Hf Hf Hf O O O O O O Hf O O O Hf Hf O O Hf Hf O O O Tc O O Ti O O O O Ti Ti O Ti O O O O O O O Tc O O Ti O Ti O", "tags": "100011010110110101000100011010111101001101001011100110001101101100100010121122221211212212122221111112212112212121122112222121111212211211122212111111111111111111111111111", "positions_angstrom": [[1.106, 7.062, 12.218], [0.661, 9.747, 8.267], [6.392, 0.08, 6.002], [7.056, 6.276, 7.892], [9.946, 1.448, 11.927], [6.618, 4.17, 9.67], [3.548, 4.322, 8.514], [0.888, 3.657, 11.838], [1.014, 5.761, 5.644], [1.354, 9.487, 10.858], [-0.088, 1.59, 16.337], [2.032, 4.522, 5.943], [3.691, 7.686, 10.992], [6.734, 10.06, 9.884], [0.21, 8.219, 6.149], [8.759, 2.129, 9.567], [8.786, 9.761, 6.992], [3.794, 5.398, 9.685], [6.623, 9.384, 8.417], [3.448, 2.837, 9.161], [7.683, 5.137, 8.823], [4.616, 8.849, 11.647], [4.848, 4.446, 7.545], [6.923, 8.059, 6.067], [3.56, 4.6, 5.291], [10.187, 6.341, 9.61], [5.418, 5.912, 11.833], [0.083, 6.417, 8.056], [1.489, 10.422, 9.529], [8.781, 2.547, 8.017], [8.186, 10.351, 10.586], [2.889, 5.312, 12.135], [3.715, 1.313, 12.367], [3.996, 10.304, 11.847], [0.452, 0.403, 5.889], [0.623, 5.242, 13.722], [10.4, 6.648, 6.446], [6.131, 1.59, 6.57], [0.799, 5.514, 10.394], [9.835, 8.825, 12.581], [1.228, 3.154, 5.494], [1.235, 5.334, 12.022], [7.602, 1.926, 7.129], [0.953, 1.858, 6.455], [10.065, 7.84, 10.178], [5.069, 4.354, 5.938], [8.706, 5.746, 9.888], [5.966, 8.983, 10.791], [7.453, 2.202, 11.779], [2.431, 1.623, 7.065], [10.278, 2.245, 7.509], [0.893, 2.102, 11.506], [8.635, 1.373, 11.0], [3.51, 1.493, 8.257], [5.62, 2.829, 5.618], [5.017, 1.381, 7.723], [8.706, 8.211, 13.532], [6.048, 6.886, 12.962], [8.871, 6.285, 5.959], [3.904, 6.065, 11.145], [1.047, 1.44, 9.99], [7.275, 6.494, 6.301], [7.622, 7.188, 12.836], [0.41, 8.296, 11.474], [2.263, 4.556, 7.555], [8.531, 4.134, 7.885], [6.042, 1.036, 9.914], [10.399, 9.663, 6.822], [6.222, 5.468, 5.546], [3.064, 0.186, 9.066], [4.214, 1.311, 13.932], [7.186, 9.444, 6.881], [7.763, 9.375, 16.775], [3.806, 9.456, 24.274], [7.721, 1.619, 15.737], [9.094, 7.14, 20.193], [9.042, 1.81, 22.272], [7.302, 7.016, 24.228], [7.308, 9.459, 24.277], [5.553, 3.057, 23.856], [5.542, 2.02, 20.122], [7.305, 0.399, 22.751], [5.567, 8.624, 18.593], [7.288, 0.636, 20.59], [3.804, 1.763, 24.224], [0.3, 9.836, 18.896], [3.808, 5.644, 22.75], [9.055, 9.78, 22.463], [2.751, 1.773, 15.844], [3.803, 4.207, 24.282], [7.386, 8.4, 20.345], [2.048, 1.803, 22.271], [0.308, 4.203, 24.286], [9.05, 7.057, 22.271], [5.557, 9.78, 22.459], [7.337, 3.163, 20.388], [9.044, 0.488, 18.738], [2.203, 3.473, 18.384], [1.954, 2.144, 20.13], [3.82, 5.895, 20.627], [2.187, 6.021, 18.651], [5.558, 8.308, 23.849], [5.551, 1.807, 22.268], [3.861, 4.672, 18.987], [7.303, 4.208, 24.286], [9.02, 1.98, 20.081], [2.133, 8.902, 18.817], [0.298, 1.761, 24.227], [9.052, 3.058, 23.861], [5.604, 7.281, 20.175], [5.557, 4.528, 22.466], [3.709, 0.689, 20.485], [7.305, 5.647, 22.756], [3.73, 3.204, 20.404], [5.491, 3.395, 18.617], [2.059, 8.305, 23.849], [0.309, 5.641, 22.754], [7.302, 9.807, 18.89], [0.17, 3.241, 19.848], [2.064, 7.052, 22.264], [7.298, 1.765, 24.229], [3.812, 7.014, 24.222], [9.057, 4.531, 22.474], [2.078, 7.374, 20.198], [3.805, 0.394, 22.749], [0.461, 4.956, 18.519], [0.258, 8.444, 20.41], [7.284, 5.88, 20.631], [0.343, 0.73, 20.603], [0.314, 7.012, 24.221], [5.651, 0.62, 18.664], [2.057, 4.525, 22.464], [9.056, 8.31, 23.854], [8.873, 4.238, 15.16], [0.254, 9.348, 16.816], [0.306, 9.452, 24.28], [7.217, 4.589, 18.961], [3.966, 9.801, 18.993], [1.654, 1.017, 18.408], [2.053, 9.777, 22.46], [0.304, 0.393, 22.754], [2.054, 3.057, 23.856], [3.896, 8.41, 20.494], [5.558, 7.056, 22.264], [9.008, 5.62, 18.801], [3.666, 0.215, 15.326], [9.149, 8.367, 18.526], [0.382, 5.93, 20.538], [6.1, 2.675, 10.678], [6.922, 4.925, 16.74], [9.283, 7.376, 14.837], [4.566, 2.499, 11.679], [5.558, 5.888, 18.728], [9.01, 2.78, 16.341], [1.439, 2.278, 16.972], [-0.008, 6.485, 16.876], [9.579, 8.124, 16.677], [4.166, 4.902, 16.518], [5.804, 6.161, 14.456], [2.125, 1.493, 12.379], [0.44, 4.014, 16.638], [7.915, 9.537, 14.04], [5.686, 3.358, 14.858], [8.548, 3.098, 18.098], [5.622, 4.823, 15.631], [2.7, 9.68, 14.482], [3.504, -0.37, 16.966], [7.219, -0.086, 15.432], [5.388, -0.363, 15.338], [10.241, 5.405, 15.226], [5.146, 8.22, 13.073]]}, "run_times": ["melt and quench of 2 cells with the learned potential PET-MAD, 64 runs (171 atoms): 2,274 to 5,690 s each on 4 vCPUs (AMD EPYC, Intel Xeon).", "r²SCAN relaxation, 128 runs (171 atoms): 137 to 883 s each on 16 vCPUs (AMD EPYC, Intel Xeon).", "HSE06 single point, 3 runs (171 atoms): 1,009 to 1,162 s each on 16 vCPUs (AMD EPYC)."]}